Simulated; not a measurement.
{"formula": "La2NiFeO6", "space_group": "C2/m", "property": "relaxed structure and formation energy", "method": {"name": "r²SCAN+U (U = 2.4 eV on Ni and 2.5 eV on Fe)", "program": "dft", "known_error": "On oxides and halides with a U in our tests, it missed measured formation enthalpies by 0.03 eV per atom and volumes by 1% on average. Its competing phases and elements may have used any of our builds. Put on one zero, their energies agreed within 0.13 meV per atom in nine of ten, but about one magnetic run in fifty ended in another state."}, "notes": ["A learned potential took the relaxation's first steps, and DFT finished it. No distortion of lower symmetry was looked for, except any that an order of spins or orbitals brings, so the crystal may be unstable against one.", "The hull is built from a list of measured and predicted phases of these elements, in the same method. Most of those were relaxed by a learned potential and then loosely by DFT, which in a few left the potential's cell as it was.", "The energies of the metals with a U, and of O₂, F₂ and Cl₂, each have a shift that is fitted to measured formation enthalpies.", "The states at the Fermi level are averaged over about 0.1 eV.", "A label such as O1 counts that element's sites, in the structure's order.", "The formation energy is relative to double hcp La, Ni's fitted energy, Fe's fitted energy and O₂'s fitted energy.", "r²SCAN+U can choose the wrong magnetic order, or give one to a crystal that really has none."], "caution": "Some of these results are doubtful; see the notes after them.", "values": {"formation_energy_eV_per_atom": -2.652, "energy_above_hull_meV_per_atom": 11, "band_gap_eV": 0.0, "states_at_fermi_level_per_eV_per_atom": 0.12, "unenhanced_sommerfeld_coefficient_mJ_per_K2_per_mol_of_atoms": 0.27, "density_g_per_cm3": 6.88, "volume_Å3_per_atom": 11.79, "magnetic_order": "ferromagnetic", "kind_of_order_is_decided_in_this_method": true, "net_moment_μB_per_formula_unit": 6.0, "dimensions_of_bonding": 3, "is_polar": false, "nearest_neighbours_Å": {"Fe–O": 1.95, "Ni–O": 1.99, "La–O": 2.4}, "neighbours": {"La": "11 O at 2.40 to 2.99 Å [1 more O at 3.15 Å]", "Ni": "6 O (4 at 1.99 and 2 at 2.00 Å) [NiO₆ octahedron]", "Fe": "6 O (4 at 1.95 and 2 at 1.96 Å) [FeO₆ octahedron]", "O1": "1 Fe at 1.96 Å, 1 Ni at 2.00 Å (Fe–O–Ni 156°) and 3 La (1 at 2.40 and 2 at 2.77 Å)", "O2": "1 Fe at 1.95 Å, 1 Ni at 1.99 Å (Fe–O–Ni 162°) and 4 La (2 at 2.53 and 2 at 2.99 Å)"}, "shortest_distances_of_other_pairs_Å": {"La–Ni": 3.35, "La–Fe": 3.36, "La–La": 3.85, "Ni–Fe": 3.89}, "lowest_mixture_of_other_formulas": [{"formula": "LaFeO3", "space_group": "Pnma", "share_of_atoms": 0.5, "formation_energy_eV_per_atom": -2.848, "structure_is_from": "the Materials Project"}, {"formula": "LaNiO3", "space_group": "R-3c", "share_of_atoms": 0.5, "formation_energy_eV_per_atom": -2.478, "structure_is_from": "the Materials Project"}], "energy_above_that_mixture_meV_per_atom": 11}, "structure": {"cell": {"a": 9.552, "b": 5.466, "c": 5.551, "beta": 125.57}, "sites": [["La", "4i", 0.2505, 0, 0.7562], ["Ni", "2a", 0, 0, 0], ["Fe", "2d", 0, 0.5, 0.5], ["O", "4i", 0.2527, 0, 0.3258], ["O", "8j", 0.0398, 0.2517, 0.7868]], "relaxed_in": "r²SCAN+U (U = 2.4 eV on Ni and 2.5 eV on Fe)", "before_relaxation": {"source": "a calculated one from the Alexandria database", "space_group": "C2/m", "cell": {"a": 9.647, "b": 5.5, "c": 5.603, "beta": 125.47}, "sites": [["La", "4i", 0.2509, 0, 0.7587], ["Ni", "2a", 0, 0, 0], ["Fe", "2d", 0, 0.5, 0.5], ["O", "4i", 0.2538, 0, 0.335], ["O", "8j", 0.0453, 0.2515, 0.7925]]}}, "notes_on_the_results": {"notes": ["Through its 11 O, La shares faces with 4 La, 3 Ni and 3 Fe, edges with 2 La, 1 Ni and 1 Fe, and corners with 10 La. Through its 6 O, Ni shares faces with 6 La, edges with 2 La, and corners with 6 Fe. Through its 6 O, Fe shares faces with 6 La, edges with 2 La, and corners with 6 Ni.", "Another structure of this formula, one from the Materials Project in space group P2_1/c, lies 2 meV per atom below the crystal, which counts as a tie, and has nearly the same volume.", "Occupations of the d shells' natural orbitals, out of 1 for each spin, with U = 2.5 eV on Fe and 2.4 eV on Ni: Ni, majority 1.00 × 3, 0.93, 0.92 and minority 0.99 × 3, 0.19, 0.18; Fe, majority 1.00 × 3, 0.93 × 2 and minority 0.28 × 2, 0.13 × 2, 0.12.", "The electrons with a U may settle in several states, and this is the lowest that a search found in this cell.", "Its electrons could fill whole bands, but these overlap the next by at least 1.41 eV.", "The crystal comes out as a metal with its U, which suits insulators: a U favours moments, and an order of charges or orbitals that would open a gap can be missed."]}, "run_times": {"relaxation_and_ground_state": ["The learned potential PET-OMat, first guess at the structure, which DFT may not use (10 atoms): 12 s on 4 vCPUs (AMD EPYC).", "r²SCAN+U single point, 11 runs: from 10 s (10 atoms, 48 k-points, spin-polarised, light settings) to 26 s (20 atoms, 36 k-points, spin-polarised) on 4 vCPUs (AMD EPYC), summing to 3.4 min.", "r²SCAN+U single point, 13 runs (spin-polarised): from 11 s (20 atoms, 108 k-points, light settings) to 78 s (40 atoms, 216 k-points) on 16 vCPUs (AMD EPYC), summing to 4.9 min.", "r²SCAN+U search for the lowest filling of the orbitals, 4 runs (spin-polarised, light settings): from 11 s (10 atoms, 3×3×3 k-mesh) to 3.2 min (20 atoms, 12 k-points) on 4 vCPUs (AMD EPYC), summing to 4.1 min.", "r²SCAN+U relaxation, 8 runs (spin-polarised): from 15 s (10 atoms, 162 k-points, 6 steps) to 3.8 min (40 atoms, 216 k-points, 6 steps) on 16 vCPUs (AMD EPYC), summing to 9.1 min.", "r²SCAN+U single point with band energies, 2 runs (10 atoms, 864 k-points, spin-polarised): 25 s (bands at 24 k-points) and 37 s (bands at 476 k-points) on 16 vCPUs (AMD EPYC).", "Together these used 4.5 vCPU-hours."]}}